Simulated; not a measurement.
{"formula": "Sr2GaSbO6", "space_group": "Fm-3m", "property": "Seebeck coefficient against doping and temperature", "of": {"carriers": "electrons"}, "method": {"name": "Boltzmann equation at a constant relaxation time, on r²SCAN's bands with spin–orbit coupling", "program": "The DFT code and BoltzTraP2 26.3.1", "known_error": "In our only tests with gaps over 1 eV in r²SCAN, on three oxides and TiCoSb, whose gaps reach 2.2 eV, it fell short of all 14 measured coefficients, typically by a third."}, "notes": ["BoltzTraP2 interpolated the bands from 66 k-points that symmetry leaves distinct, and misses further points near the edges by about 1 meV.", "Each mass is that of one parabolic band with as many electrons and the same conductivity or Seebeck coefficient.", "While one sign of carrier conducts, the coefficient depends on how the relaxation time changes with energy, and not on its length. The second set of values has scattering in proportion to the density of states, which in doped crystals missed measurements by more, nearly always falling short, and sometimes had the wrong sign.", "The highest power factor is sought among the dopings of 10¹⁷ to 10²¹ per cm³ that give the coefficient the carriers' own sign, and leave the Fermi level within 0.5 eV of the gap.", "Doping only moves the Fermi level in the static crystal's bands, which is crude at 10²¹ per cm³. Phonon drag and polarons are left out, and whether the crystal can be so doped or so heated isn't calculated.", "The remaining notes are on the crystal's structure and ground state.", "A real form can lie above another if it is made at high pressure or temperature. DFT can also misrank two forms, as r²SCAN puts rutile above anatase, and hcp Co above bcc.", "The gap in r²SCAN is typically 20 to 30% too narrow, by our tests."], "caution": "Some of these results are doubtful; see the notes after them.", "structure": {"cell": {"a": 7.875}, "sites": [["Sr", "8c", 0.25, 0.25, 0.25], ["Ga", "4a", 0, 0, 0], ["Sb", "4b", 0.5, 0.5, 0.5], ["O", "24e", 0.2501, 0, 0]], "relaxed_in": "r²SCAN", "starting_structure": "a calculated one from the Materials Project"}, "values": {"net_doping_per_cm3": [1e+18, 1e+19, 1e+20, 1e+21], "seebeck_coefficient_microvolt_per_K": {"300 K": [-306, -130, -34, null], "600 K": [-396, -206, -67, null], "900 K": [-450, -256, -96, null]}, "seebeck_coefficient_with_scattering_by_density_of_states_microvolt_per_K": {"300 K": [-258, -94, -18, null], "600 K": [-346, -162, -39, null], "900 K": [-398, -207, -60, null]}, "conductivity_over_relaxation_time_1e18_per_ohm_m_s": {"300 K": [0.12, 1.2, 10, null], "600 K": [0.12, 1.1, 10, null], "900 K": [0.11, 1.1, 10, null]}, "fermi_level_above_the_conduction_band_bottom_eV": {"300 K": [-0.02, 0.06, 0.32, null], "600 K": [-0.11, 0.03, 0.31, null], "900 K": [-0.21, -0.02, 0.29, null]}, "conductivity_mass_in_electron_masses": {"300 K": [0.24, 0.24, 0.27, null], "600 K": [0.24, 0.25, 0.27, null], "900 K": [0.25, 0.25, 0.28, null]}, "seebeck_mass_in_electron_masses": {"300 K": [0.23, 0.23, 0.24, null], "600 K": [0.23, 0.24, 0.25, null], "900 K": [0.24, 0.24, 0.25, null]}, "highest_power_factor_over_relaxation_time_1e10_W_per_m_K2_s": {"300 K": 2.0, "600 K": 5.5, "900 K": 10}, "doping_at_that_power_factor_per_cm3": {"300 K": 1e+19, "600 K": 3e+19, "900 K": 5e+19}, "seebeck_coefficient_at_that_power_factor_microvolt_per_K": {"300 K": -130, "600 K": -132, "900 K": -132}, "gap_of_these_bands_eV": 1.94}, "ground_state": {"method": "r²SCAN", "program": "dft", "energy_above_hull_meV_per_atom": 6, "magnetic_order": "none"}, "notes_on_the_results": {"notes": ["The bands have a gap of 1.94 eV, against a gap of 1.94 eV without spin–orbit coupling.", "Within 0.3 eV of their bottom, the conduction bands have minima at Γ (one valley).", "A null Seebeck coefficient at one doping is where the Fermi level would lie over 0.5 eV beyond the gap, which wasn't calculated.", "The remaining notes are on the crystal's structure and ground state.", "The crystal lies 6 meV per atom above another structure of this formula, one from the Materials Project in space group I4/m."]}, "run_times": {"this_property": ["r²SCAN+SOC single point with band energies, 2 runs (10 atoms, 4×4×4 k-mesh): 11 s (bands at 10 k-points) and 14 s (bands at 20 k-points) on 4 vCPUs (AMD EPYC).", "r²SCAN+SOC single point with band energies (10 atoms, 4×4×4 k-mesh, bands at 64 k-points): 11 s on 16 vCPUs (Intel Xeon).", "BoltzTraP2, band interpolation and Boltzmann transport (10 atoms, 9 bands, 66 irreducible k-points): 6 s on 4 vCPUs (AMD EPYC).", "BoltzTraP2, band interpolation and search for valleys (10 atoms, 9 bands, 66 irreducible k-points): 3 s on 4 vCPUs (AMD EPYC).", "Together these used 5.2 vCPU-minutes."]}}